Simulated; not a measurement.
{"formula": "Tl6ICl5", "space_group": "C2/m", "property": "lattice thermal conductivity", "of": {"temperature_K": 300}, "method": {"name": "harmonic phonons by finite displacements in r²SCAN+rVV10", "program": "Our DFT code for the forces and phonopy 4.13 for the interpolation, with our own scripts for the force constants and sums", "known_error": "In our tests of r²SCAN, 11 of 136 crystals with a measured structure had an imaginary mode, and in 7 crystals whose lowest mode was at 20i to 73i cm⁻¹, VASP's lay within 9 cm⁻¹ of it."}, "notes": ["Wavevectors q are in the reciprocal axes of the conventional cell. After ≡ comes the shortest equivalent one.", "The vibrations are calculated without spin–orbit coupling, which can shift them with such heavy atoms.", "The remaining notes are on the crystal's structure and ground state.", "Without spin–orbit coupling, the gap in r²SCAN+rVV10 of a halide of Tl or Pb is typically about 10% too narrow.", "With spin–orbit coupling a gap in r²SCAN+rVV10 is usually too narrow, so it needn't be nearer the real one than the gap without."], "caution": "Some of these results are doubtful; see the notes after them.", "structure": {"cell": {"a": 7.629, "b": 14.17, "c": 7.943, "beta": 111.82}, "sites": [["Tl", "4i", 0.2812, 0, 0.7545], ["Tl", "8j", 0.2302, 0.3236, 0.7318], ["I", "2a", 0, 0, 0], ["Cl", "2d", 0, 0.5, 0.5], ["Cl", "4g", 0, 0.3184, 0], ["Cl", "4h", 0, 0.1457, 0.5]], "relaxed_in": "r²SCAN+rVV10", "starting_structure": "a calculated one from the Alexandria database"}, "values": {"conductivity_W_per_m_K": null}, "ground_state": {"method": "r²SCAN+rVV10", "program": "our DFT code", "energy_above_hull_meV_per_atom": 42, "magnetic_order": "none"}, "notes_on_the_results": {"notes": ["No conductivity was calculated, since the Boltzmann equation needs every phonon to be real.", "There are imaginary modes at 3 of the 6 wavevectors that were calculated. The lowest calculated mode is 22i cm⁻¹ at the zone-boundary point q = (1, 0, 0) ≡ (0, 1, 0). It has 54% of its kinetic energy on Cl and 45% on Tl. Cl moves furthest. So the crystal would probably distort at 0 K, unless zero-point motion prevents it. Heat can make such a structure stable, which harmonic phonons can't show."]}, "run_times": {"this_property": ["Our DFT code, r²SCAN+rVV10 single point (12 atoms, 4×4×4 k-mesh): 74 s on 4 vCPUs (Intel Xeon).", "Our DFT code, r²SCAN+rVV10 single point, 98 runs: from 7 s (12 atoms, 4×4×4 k-mesh) to 98 s (24 atoms, 32 k-points) on 16 vCPUs, summing to 44 min.", "Our DFT code, r²SCAN DFPT permittivity and Born charges with their ground state (12 atoms, 36 k-points, 108-point k-mesh for the density and further k-points of its own for the field's response): 2.0 min on 16 vCPUs (Intel Xeon).", "phonopy, phonon spectrum and thermal properties from given force constants (12 atoms): 4 s on 4 vCPUs (AMD EPYC).", "phonopy, phonon density of states from given force constants (12 atoms): 2 s on 4 vCPUs (AMD EPYC).", "Together these used 12 vCPU-hours."]}}